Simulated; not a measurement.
{"formula": "Na2SrGeS4", "space_group": "R3c", "property": "electric field gradients and quadrupole couplings", "method": {"name": "r²SCAN", "program": "dft", "known_error": "In our tests on 74 crystals, 83 quadrupole couplings of various elements lay typically 10% from the measured ones, and within 25% four times in five, though small ones can be far off."}, "notes": ["The gradients are for atoms at rest. Vzz is the tensor's principal value of largest size. A coupling is the size of eQVzz/h, for the isotope's tabulated quadrupole moment Q (Stone, IAEA, INDC(NDS)-0833, 2021). A site's number counts its element's sites in the structure's order.", "The remaining notes are on the crystal's structure and ground state.", "The gap in r²SCAN is typically 20 to 30% too narrow, by our tests."], "caution": "Some of these results are doubtful; see the notes after them.", "values": {"sites": {"Na1": {"Vzz_1e21_V_per_m2": 0.41, "asymmetry": 0.55, "Vzz_axis": "at 81° to its shortest bond (to S)", "isotope": "23Na", "quadrupole_coupling_size_MHz": 1.03, "highest_NQR_line_MHz": 0.543}, "Na2": {"Vzz_1e21_V_per_m2": -0.4, "asymmetry": 0.96, "Vzz_axis": "at 59° to its shortest bond (to S)", "isotope": "23Na", "quadrupole_coupling_size_MHz": 1.02, "highest_NQR_line_MHz": 0.581}, "Sr": {"Vzz_1e21_V_per_m2": 2.5, "asymmetry": 0.3, "isotope": "87Sr", "quadrupole_coupling_size_MHz": 18.4, "highest_NQR_line_MHz": 3.05}, "Ge": {"Vzz_1e21_V_per_m2": -1.87, "asymmetry": 0.38, "isotope": "73Ge", "quadrupole_coupling_size_MHz": 8.84, "highest_NQR_line_MHz": 1.46}, "S1": {"Vzz_1e21_V_per_m2": 14.7, "asymmetry": 0.24, "isotope": "33S", "quadrupole_coupling_size_MHz": 24.7, "highest_NQR_line_MHz": 12.5}, "S2": {"Vzz_1e21_V_per_m2": 15.4, "asymmetry": 0.06, "isotope": "33S", "quadrupole_coupling_size_MHz": 25.8, "highest_NQR_line_MHz": 12.9}, "S3": {"Vzz_1e21_V_per_m2": 13.8, "asymmetry": 0.01, "isotope": "33S", "quadrupole_coupling_size_MHz": 23.2, "highest_NQR_line_MHz": 11.6}, "S4": {"Vzz_1e21_V_per_m2": 13.9, "asymmetry": 0.07, "isotope": "33S", "quadrupole_coupling_size_MHz": 23.4, "highest_NQR_line_MHz": 11.7}}}, "structure": {"cell": {"a": 23.673, "c": 6.948}, "sites": [["Na", "18b", 0.0064, 0.4648, 0], ["Na", "18b", 0.0673, 0.358, 0.8134], ["Sr", "18b", 0.145, 0.0103, 0.2739], ["Ge", "18b", -0.0003, 0.191, 0.7778], ["S", "18b", 0.002, 0.2532, 0.5322], ["S", "18b", 0.0082, 0.1064, 0.6821], ["S", "18b", 0.0741, 0.2534, 0.9915], ["S", "18b", 0.1852, 0.4258, 0.6112]], "relaxed_in": "r²SCAN", "starting_structure": "a measured one from the Crystallography Open Database"}, "ground_state": {"method": "r²SCAN", "program": "dft", "energy_above_hull_meV_per_atom": 0, "magnetic_order": "none"}, "notes_on_the_results": {"notes": ["Where the asymmetry is near 1, Vzz's sign and axis say little."]}, "run_times": {"this_property": ["r²SCAN single point with electric field gradients (48 atoms, 54 k-points): 30 s on 16 vCPUs (AMD EPYC)."]}}